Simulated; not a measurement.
{"formula": "K2UAsS5", "space_group": "Cmc2_1", "property": "relaxed structure and formation energy", "method": {"name": "r²SCAN+rVV10", "program": "dft", "known_error": "On compounds of Pa to Cm in our tests, with or without rVV10, it missed over 50 measured formation enthalpies by 0.07 to 0.08 eV per atom and 147 volumes by 2.2% on average. Its competing phases and elements may have used any of our builds. Put on one zero, their energies agreed within 0.13 meV per atom in nine of ten, but about one magnetic run in fifty ended in another state."}, "notes": ["A learned potential took the relaxation's first steps, and DFT finished it. No distortion of lower symmetry was looked for, except any that an order of spins or orbitals brings, so the crystal may be unstable against one.", "The values with spin–orbit coupling rest on a further run, with no atom moved and the spins started along c. All the others leave it out. With Pa to Cm we haven't tested the coupling's effect on the formation energy against measurement, and it can differ much between functionals and between programs.", "The hull is built from a list of measured and predicted phases of these elements, in the same method. Most of those were relaxed by a learned potential and then loosely by DFT, which in a few left the potential's cell as it was.", "In our tests the cohesive energies of Th to Cm missed by up to 1 eV per atom.", "A label such as K1 counts that element's sites, in the structure's order.", "The formation energy is relative to bcc K, α-U, grey As and orthorhombic S₈.", "Our list of phases has no other structure of this formula, so none was compared.", "A partly filled 5f shell has several states in r²SCAN, and a calculation can end in one that is up to 0.1 eV per atom above the lowest, with another gap and another ranking of the magnetic orders.", "The moments on uranium are the spins alone, without the orbital moment, which opposes the spin and is usually as large or larger. The real moments on uranium, and their order, may be quite different, or they may vanish.", "Uranium has no stable isotope, so this crystal is radioactive.", "Its gap is called direct or indirect in the zone of the magnetic cell, which is twice as large as the crystal's primitive cell and folds its bands. r²SCAN puts the filled 5f levels of uranium too high and the empty ones too low, so the real gap may be much wider than r²SCAN's.", "With spin–orbit coupling a gap in r²SCAN+rVV10 is usually too narrow, so it needn't be nearer the real one than the gap without.", "r²SCAN+rVV10 can choose the wrong magnetic order, or give one to a crystal that really has none."], "caution": "Some of these results are doubtful; see the notes after them.", "values": {"formation_energy_eV_per_atom": -1.161, "energy_above_hull_meV_per_atom": 85, "cohesive_energy_eV_per_atom": 4.08, "band_gap_eV": 0.82, "gap_is_direct": false, "least_direct_gap_eV": 0.85, "density_g_per_cm3": 3.73, "volume_Å3_per_atom": 27.28, "magnetic_order": "antiferromagnetic", "kind_of_order_is_decided_in_this_method": true, "net_moment_μB_per_formula_unit": 0.0, "formation_energy_with_spin_orbit_eV_per_atom": -1.17, "band_gap_with_spin_orbit_eV": 0.62, "dimensions_of_bonding": 3, "is_polar": true, "nearest_neighbours_Å": {"As–S": 2.15, "U–S": 2.46, "K–S": 3.15}, "neighbours": {"K1": "6 S at 3.15 to 3.25 Å", "K2": "8 S at 3.19 to 3.79 Å", "U": "6 S at 2.46 to 2.78 Å [US₆ octahedron, uneven bonds, angles 79 to 103°]", "As": "4 S (1 at 2.15, 1 at 2.36 and 2 at 2.69 Å, the nearest two 102° apart)", "S1": "1 U at 2.55 Å, 2 As at 2.69 Å and 2 K at 3.25 and 3.79 Å", "S2": "2 U at 2.67 Å (103° apart) and 3 K (1 at 3.15 and 2 at 3.31 Å)", "S3": "1 As at 2.36 Å, 2 U at 2.78 Å and 1 K at 3.48 Å", "S4": "1 U at 2.46 Å and 4 K (2 at 3.19 and 2 at 3.23 Å)", "S5": "1 As at 2.15 Å and 4 K (2 at 3.16 and 2 at 3.21 Å)"}, "shortest_distances_of_other_pairs_Å": {"K–U": 3.99, "K–As": 4.05}, "lowest_mixture_of_other_formulas": [{"formula": "KU2S5", "space_group": "Immm", "share_of_atoms": 0.444, "formation_energy_eV_per_atom": -1.687, "structure_is_from": "Alexandria"}, {"formula": "KAsS2", "space_group": "Cc", "share_of_atoms": 0.333, "formation_energy_eV_per_atom": -0.784, "structure_is_by_analogy": true}, {"formula": "K3AsS4", "space_group": "Pnma", "share_of_atoms": 0.222, "formation_energy_eV_per_atom": -1.056, "structure_is_from": "the Materials Project"}], "energy_above_that_mixture_meV_per_atom": 85}, "structure": {"cell": {"a": 4.175, "b": 17.491, "c": 13.451}, "sites": [["K", "4a", 0, 0.1037, 0], ["K", "4a", 0, 0.1369, 0.3479], ["U", "4a", 0, 0.2062, 0.6305], ["As", "4a", 0, 0.4581, 0.2358], ["S", "4a", 0, 0.0612, 0.6117], ["S", "4a", 0, 0.2835, 0.008], ["S", "4a", 0, 0.3246, 0.2614], ["S", "4a", 0, 0.3438, 0.6702], ["S", "4a", 0, 0.5002, 0.386]], "relaxed_in": "r²SCAN+rVV10", "before_relaxation": {"source": "a calculated one from the Alexandria database", "space_group": "Cmc2_1", "cell": {"a": 4.193, "b": 17.896, "c": 14.095}, "sites": [["K", "4a", 0, 0.1002, 0], ["K", "4a", 0, 0.1344, 0.3392], ["U", "4a", 0, 0.208, 0.6197], ["As", "4a", 0, 0.4505, 0.226], ["S", "4a", 0, 0.0649, 0.6074], ["S", "4a", 0, 0.2817, 0.0026], ["S", "4a", 0, 0.3195, 0.2448], ["S", "4a", 0, 0.3419, 0.6626], ["S", "4a", 0, 0.4931, 0.371]]}}, "notes_on_the_results": {"notes": ["Through its 6 S, U shares edges with 2 U and 2 As. Through its 4 S, As shares edges with 2 U, and corners with 2 As (As–S–As 102°). That count leaves out K.", "Its band edges weren't searched for again with spin–orbit coupling, so its gap with that may be too wide."]}, "run_times": {"relaxation_and_ground_state": ["The learned potential PET-OMat, first guess at the structure, which DFT may not use (18 atoms): 8 s on 4 vCPUs (AMD EPYC).", "r²SCAN+rVV10 single point, 3 runs (18 atoms): from 29 s (24 k-points, light settings) to 72 s (20 k-points, spin-polarised) on 4 vCPUs (Intel Xeon), summing to 2.5 min.", "r²SCAN+rVV10 single point, 9 runs (spin-polarised): from 11 s (18 atoms, 24 k-points, light settings) to 93 s (36 atoms, 48 k-points) on 16 vCPUs (Intel Xeon), summing to 5.2 min.", "r²SCAN+rVV10 relaxation (18 atoms, 81 k-points, spin-polarised, 10 steps): 7.2 min on 16 vCPUs (Intel Xeon).", "r²SCAN+rVV10 single point with band energies, 3 runs (36 atoms, spin-polarised): from 77 s (12 k-points, bands at 13 k-points) to 4.3 min (48 k-points, bands at 37 k-points) on 16 vCPUs (Intel Xeon), summing to 9.0 min.", "r²SCAN+rVV10+SOC single point with band energies (36 atoms, 12 k-points, bands at 13 k-points): 2.4 min on 16 vCPUs (Intel Xeon).", "Together these used 6.5 vCPU-hours."]}}